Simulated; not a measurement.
{"formula": "NbCoRuZn", "space_group": "F-43m", "property": "magnetic moments under pressure", "method": {"name": "r²SCAN, from cells of slightly less and more volume with the shape and atoms relaxed, at 0 K", "program": "dft", "known_error": "In our tests of r²SCAN on three strongly magnetic metals, the net moment's fall with pressure was within 12% of the measured one in two of them, but three times too small in YFe₂, and in 29 crystals whose d ln m/d ln V was 1 or more, another meta-GGA found no magnetic order in half, and typically differed by a factor of two in the rest."}, "notes": ["The remaining notes are on the crystal's structure and ground state.", "r²SCAN puts the magnetic metals Cr, Fe and Co too low in energy beside many of their compounds, so one that has been made can seem unstable, most of all where that element is among its competing phases.", "r²SCAN can give a metal moments that are too large, or that the real one lacks, and can choose the wrong order."], "structure": {"cell": {"a": 6.033}, "sites": [["Nb", "4a", 0, 0, 0], ["Co", "4c", 0.25, 0.25, 0.25], ["Ru", "4d", 0.75, 0.75, 0.75], ["Zn", "4b", 0.5, 0.5, 0.5]], "relaxed_in": "r²SCAN", "starting_structure": "a calculated one from the Open Quantum Materials Database"}, "values": {"log_moment_slope_with_log_volume": 6.49, "hydrostatic_bulk_modulus_GPa": 199}, "ground_state": {"method": "r²SCAN", "program": "dft", "energy_above_hull_meV_per_atom": 25, "magnetic_order": "antiferromagnetic"}, "notes_on_the_results": {"notes": ["With 2% less and more volume (steps of 0.02 in ln V), and the shape and atoms relaxed, in the same magnetic order, the pressure changes by +4.17 and −3.80 GPa, which is a bulk modulus of 199 GPa.", "The integral of the spin density's size, which is 0.35 μB per atom, changes by −13.79% when squeezed and by +12.17% when stretched, so d ln m/d ln V is 6.49."]}, "run_times": {"this_property": ["r²SCAN relaxation in a fixed cell, 7 runs (8 atoms, 768 k-points, spin-polarised, 1 step): 16 to 21 s each on 16 vCPUs (AMD EPYC), summing to 2.1 min."]}}